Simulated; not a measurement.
{"formula": "Sr2CuO2Br2", "space_group": "I4/mmm", "property": "phonon spectrum", "method": {"name": "harmonic phonons by finite displacements in r²SCAN+rVV10", "program": "The DFT code for the forces and phonopy 4.13 for the interpolation, with our own scripts for the force constants and sums", "known_error": "In our tests of r²SCAN on magnetic insulators, mostly with a U, the highest optical frequency at Γ, without any longitudinal shift, was typically 1% from the measured one and at worst 35% (17 crystals), and the entropy, which lacks the spins' part, up to 22% too low (4)."}, "notes": ["The force constants are from frozen waves at 5 distinct wavevectors, on a superlattice that is at least 7 Å across.", "Its magnetic state has less symmetry than its space group, as has any distortion that comes with it, which can split modes, and where it makes two kinds of one named point, the softer is listed.", "The LO–TO splitting is from Born charges and ε∞ found by perturbation theory with PBEsol+U, on the crystal as relaxed in PBEsol+U, with a U of 7 eV on Cu, so the longitudinal modes and the highest frequency are less sure than the rest.", "The optical frequencies at Γ are without the shift of the longitudinal modes.", "The sums over the modes are given whether or not the crystal survives to each temperature, and leave out anharmonicity, thermal expansion and the spins' part.", "An instability between the calculated wavevectors could be missed, as could a weak one to a uniform strain.", "The Debye temperature is that of a Debye spectrum with the same mean frequency, and can lie far from the usual one, which rests on the sound waves.", "The dispersion's lines are in the reciprocal axes of the conventional cell, and run from Γ up to the wave that doubles the primitive cell. A point with * is interpolated, which is least sure for the lowest branches, and can make a real mode imaginary. At ζ = 0 the longitudinal modes have their shift for that direction. On a superlattice under 10 Å across, a low mode with * can be off by half or more, as one was in our test of HfVGe. The moments make some equivalent directions unlike. Each line is only one of those, and its indices don't say which.", "Wavevectors q are in the reciprocal axes of the conventional cell.", "The remaining notes are on the crystal's structure and ground state.", "Without a U, the gap in r²SCAN+rVV10 of a compound with moments on an open d shell can be several times too narrow.", "r²SCAN+rVV10 can choose the wrong magnetic order, or give one to a crystal that really has none."], "caution": "Some of these results are doubtful; see the notes after them.", "values": {"has_imaginary_modes": false, "highest_frequency_cm-1": 539, "optical_frequencies_at_gamma_cm-1": [77, 77, 107, 111, 111, 113, 143, 143, 144, 170, 170, 202, 251, 339, 339, 365, 498, 498], "highest_longitudinal_frequency_at_gamma_cm-1": 538, "frequencies_at_zone_boundary_cm-1": {"q = (0, 0, 1)": [33, 34, 34, 62, 62, 95, 119, 119, 135, 139, 139, 156, 170, 170, 204, 251, 339, 339, 418, 498, 498], "q = (1/2, 0, 1/2)": [69, 86, 98, 101, 102, 113, 118, 120, 123, 133, 154, 185, 185, 186, 245, 281, 282, 329, 388, 462, 478], "q = (1/2, 1/2, 0)": [98, 100, 101, 102, 109, 111, 112, 152, 155, 156, 158, 159, 167, 202, 250, 250, 274, 274, 343, 444, 519]}, "dispersion_cm-1": {"(ζ, 0, 0)": {"ζ = 0": [0, 0, 0, 77, 77, 107, 111, 113, 115, 143, 143, 144, 170, 186, 202, 251, 339, 365, 372, 498, 538], "ζ = 1/4*": [50, 67, 74, 87, 94, 99, 121, 126, 127, 134, 156, 168, 174, 174, 209, 256, 330, 334, 380, 488, 510], "ζ = 1/2*": [68, 91, 92, 101, 102, 118, 118, 120, 120, 133, 154, 185, 185, 186, 245, 280, 283, 329, 388, 462, 478], "ζ = 3/4*": [40, 76, 76, 77, 95, 113, 117, 126, 132, 140, 142, 173, 174, 177, 203, 256, 334, 341, 378, 488, 504], "ζ = 1": [33, 34, 34, 62, 62, 95, 119, 119, 135, 139, 139, 156, 170, 170, 204, 251, 339, 339, 418, 498, 498]}, "(ζ, ζ, 0)": {"ζ = 0": [0, 0, 0, 77, 77, 107, 111, 113, 115, 143, 143, 144, 170, 186, 202, 251, 339, 365, 372, 498, 538], "ζ = 1/8*": [37, 44, 75, 75, 83, 102, 118, 119, 130, 143, 145, 157, 177, 180, 196, 252, 326, 345, 386, 477, 539], "ζ = 1/4*": [70, 77, 84, 96, 97, 117, 120, 131, 136, 150, 156, 164, 168, 208, 215, 253, 290, 304, 413, 425, 532], "ζ = 3/8*": [90, 94, 97, 98, 107, 111, 123, 143, 146, 149, 157, 162, 172, 223, 251, 257, 262, 267, 369, 436, 522], "ζ = 1/2": [98, 100, 101, 102, 109, 111, 112, 152, 155, 156, 158, 159, 167, 202, 250, 250, 274, 274, 343, 444, 519]}, "(0, 0, ζ)": {"ζ = 0": [0, 0, 0, 77, 77, 111, 111, 113, 129, 143, 143, 153, 170, 170, 202, 251, 339, 339, 415, 498, 498], "ζ = 1/4*": [11, 11, 12, 75, 75, 110, 112, 112, 130, 142, 142, 153, 170, 170, 202, 251, 339, 339, 415, 498, 498], "ζ = 1/2*": [21, 21, 22, 70, 70, 103, 115, 115, 133, 141, 141, 154, 170, 170, 203, 251, 339, 339, 416, 498, 498], "ζ = 3/4*": [30, 30, 30, 65, 65, 98, 118, 118, 135, 140, 140, 155, 170, 170, 204, 251, 339, 339, 417, 498, 498], "ζ = 1": [33, 34, 34, 62, 62, 95, 119, 119, 135, 139, 139, 156, 170, 170, 204, 251, 339, 339, 418, 498, 498]}}, "density_of_states": {"bin_width_cm-1": 40, "percent_of_modes": [1, 7, 23, 22, 12, 5, 9, 4, 3, 3, 3, 2, 3, 2]}, "mean_frequency_cm-1": 200, "mean_frequency_by_element_cm-1": {"Sr": 138, "Cu": 203, "O": 353, "Br": 107}, "debye_temperature_of_the_mean_frequency_K": 384, "widest_gap_cm-1": 0, "zero_point_energy_meV_per_atom": 37.2, "vibrational_free_energy_meV_per_atom": {"50 K": 37, "100 K": 33, "200 K": 15, "298 K": -12, "600 K": -140, "1000 K": -367}, "vibrational_entropy_J_per_K_mol_atoms": {"50 K": 3.2, "100 K": 10.6, "200 K": 22.9, "298 K": 31.5, "600 K": 48.1, "1000 K": 60.6}, "isochoric_heat_capacity_J_per_K_mol_atoms": {"50 K": 6.9, "100 K": 14.5, "200 K": 20.5, "298 K": 22.6, "600 K": 24.3, "1000 K": 24.7}, "isochoric_specific_heat_at_298_K_J_per_g_K": 0.368, "mean_on_site_force_constant_N_per_m": {"Sr": 109, "Cu": 184, "O": 129, "Br": 58}, "rms_displacement_along_one_axis_at_298_K_Å": {"Sr": 0.089, "Cu": 0.079, "O": 0.091, "Br": 0.103}, "rms_displacement_along_one_axis_at_0_K_Å": {"Sr": 0.04, "Cu": 0.04, "O": 0.059, "Br": 0.046}, "rms_displacement_by_axis_at_298_K_Å": {"Sr": {"c": 0.104, "perpendicular to c": 0.08}, "Cu": {"c": 0.1, "perpendicular to c": 0.065}, "O": {"c": 0.112, "perpendicular to c": 0.078}, "Br": {"c": 0.111, "perpendicular to c": 0.099}}}, "structure": {"cell": {"a": 3.97, "c": 17.243}, "sites": [["Sr", "4e", 0, 0, 0.4033], ["Cu", "2a", 0, 0, 0], ["O", "4c", 0, 0.5, 0], ["Br", "4e", 0, 0, 0.1776]], "relaxed_in": "r²SCAN+rVV10", "starting_structure": "a calculated one from the Materials Project"}, "ground_state": {"method": "r²SCAN+rVV10", "program": "dft", "energy_above_hull_meV_per_atom": 0, "magnetic_order": "antiferromagnetic"}, "notes_on_the_results": {"notes": ["The zone's boundary is listed only where a wave doubles the cell. The softest mode there has 47% of its kinetic energy on Sr, 27% on Br and 17% on Cu, and moves the atoms mostly along c.", "The spectrum has no gap wider than 6 cm⁻¹.", "The displacements are rough, since they rest on long waves that slide layers, chains or molecules past one another.", "The forces are those of its calculated antiferromagnetic order at 0 K."]}, "run_times": {"this_property": ["r²SCAN+rVV10 single point, 37 runs (spin-polarised): from 19 s (14 atoms, 192 k-points) to 1.9 min (28 atoms, 96 k-points) on 16 vCPUs (AMD EPYC), summing to 35 min.", "PBEsol+U single point, 5 runs (14 atoms, spin-polarised): from 7 s (24 k-points, light settings) to 22 s (192 k-points) on 4 vCPUs (AMD EPYC), summing to 59 s.", "PBEsol+U search for the lowest filling of the orbitals, 2 runs (14 atoms, 15 k-points, spin-polarised, light settings): 6 s each on 4 vCPUs (AMD EPYC).", "PBEsol+U relaxation, 2 runs (14 atoms, spin-polarised): 14 s (189 k-points, 2 steps) and 17 s (75 k-points, 6 steps) on 16 vCPUs (AMD EPYC).", "PBEsol+U single point with band energies, 2 runs (14 atoms, 189 k-points, spin-polarised): 14 s (bands at 35 k-points) and 21 s (bands at 101 k-points) on 16 vCPUs (AMD EPYC).", "PBEsol+U DFPT permittivity and Born charges with their ground state (14 atoms, 120 k-points, 640-point k-mesh for the field's response in a reduced basis, spin-polarised): 6.5 min on 16 vCPUs (AMD EPYC).", "phonopy, phonon spectrum and thermal properties from given force constants (7 atoms): 2 s on 4 vCPUs (AMD EPYC).", "phonopy, phonon density of states from given force constants (7 atoms): 2 s on 4 vCPUs (AMD EPYC).", "phonopy, phonon dispersion from given force constants (7 atoms): 2 s on 4 vCPUs (AMD EPYC).", "Together these used 11 vCPU-hours."]}}